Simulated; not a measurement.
{"formula": "Ca2CoIr3Ga4", "space_group": "P-4m2", "property": "orbital make-up of the electronic states", "method": {"name": "r²SCAN, with Löwdin's projections of the states", "program": "our DFT code", "known_error": "In our tests on 61 crystals, our DFT code and VASP agreed within 0.05 eV on a centre and 1 point on a share nine times in ten, but another choice of orbitals often changes a share by 10 to 60% of itself, and typically moves a centre by 0.1 eV, or by 0.3 for an early metal's d and 0.7 for a metal's p."}, "notes": ["Our DFT code projects the states on free atoms' orbitals, made orthogonal by Löwdin's method, and our own script averages over energy, so counts and shares are approximate.", "A shell's centre is the mean energy of the middle 80% of its filled states, over all its element's atoms, and its marks are the means around their 10% and 90% points. Its count includes its share of the bonds, so a formally empty shell has one too.", "Energies are from the Fermi level, and states are counted down to −12 eV, or −17 for Ga 4s and Ga 4p. A shell may have gaps between its marks, so its centre is a mean and needn't be a level. Weight in a distant band can pull a mark far out, and the centre too.", "Densities of states are of both spins, and are converged to about 5%, except beside narrow peaks and in dips. Those at the Fermi level are averaged over about 0.1 eV, so beside a steep edge they take in its tail.", "The rest of the states lies in shells that aren't named, such as most elements' outer s, or in no orbital, as between the atoms. Most metals' empty p shells aren't projected on, so their neighbours' counts and shares take in part of that weight.", "The empty d shell of Ca is projected on for the shares, and not for the counts.", "The d shell of Ca is wide enough to take in part of the neighbours' states, so its weight at the Fermi level can be too high.", "These states are calculated without spin–orbit coupling, which would split Ir 5d.", "The remaining notes are on the crystal's structure and ground state.", "r²SCAN puts the magnetic metals Cr, Fe and Co too low in energy beside many of their compounds, so one that has been made can seem unstable, most of all where that element is among its competing phases.", "r²SCAN can give a metal moments that are too large, or that the real one lacks, and can choose the wrong order."], "structure": {"cell": {"a": 4.217, "c": 10.097}, "sites": [["Ca", "2g", 0, 0.5, 0.2439], ["Co", "1a", 0, 0, 0], ["Ir", "1b", 0.5, 0.5, 0], ["Ir", "2g", 0, 0.5, 0.6333], ["Ga", "1c", 0.5, 0.5, 0.5], ["Ga", "1d", 0, 0, 0.5], ["Ga", "2g", 0, 0.5, 0.8773]], "relaxed_in": "r²SCAN", "starting_structure": "a calculated one from the Alexandria database"}, "values": {"filled_shells": {"Co 3d": {"electrons_per_atom": 7.8, "centre_eV": -1.94, "lower_mark_eV": -3.6, "upper_mark_eV": -0.7}, "Ir 5d": {"electrons_per_atom": 8.3, "centre_eV": -2.52, "lower_mark_eV": -4.4, "upper_mark_eV": -1.2}, "Ga 4s": {"electrons_per_atom": 1.3, "centre_eV": -6.98, "lower_mark_eV": -9.0, "upper_mark_eV": -2.8}, "Ga 4p": {"electrons_per_atom": 2.3, "centre_eV": -3.32, "lower_mark_eV": -6.5, "upper_mark_eV": -0.8}}, "states_at_the_fermi_level_per_eV_per_atom": 0.47, "mean_states_per_eV_per_atom_in_ranges_from_the_fermi_level": {"−1.5 to 0 eV": 0.63, "−0.3 to 0 eV": 0.43, "0 to 0.3 eV": 0.42, "0 to 1.5 eV": 0.48}, "shares_at_the_fermi_level_percent": {"Ga 4p": 31, "Ir 5d": 27, "Co 3d": 18, "Ca 3d": 10, "Ga 4s": 5, "the rest": 9}, "states_at_the_fermi_level_per_eV_per_atom_of_its_element": {"Ca 3d": 0.24, "Co 3d": 0.86, "Ir 5d": 0.43, "Ga 4s": 0.056, "Ga 4p": 0.37}}, "ground_state": {"method": "r²SCAN", "program": "our DFT code", "energy_above_hull_meV_per_atom": 65, "magnetic_order": "antiferromagnetic"}, "notes_on_the_results": {"notes": ["Within 1.5 eV of the Fermi level the density of states, per eV and atom and averaged over about 0.1 eV, is highest (0.91) at −1.25 eV. Within 1.5 eV of the Fermi level it is lowest (0.39) at +0.20 eV."]}, "run_times": {"this_property": ["Our DFT code, r²SCAN single point with density of states, 2 runs (20 atoms, 180 k-points, 896-point k-mesh for the density of states, spin-polarised): 6.2 to 10 min each on 16 vCPUs (AMD EPYC).", "Of these, the runs added for the analysis of the shells (methods run: r²SCAN) used 2.7 vCPU-hours.", "Of these, the runs added for the analysis of the Fermi level (methods run: r²SCAN) used 1.7 vCPU-hours.", "A calculation may also rest on runs that weren't added for it."]}}